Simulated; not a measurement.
{"formula": "Au12Zn3Al", "space_group": "P4/mmm", "property": "Mössbauer parameters", "of": {"nucleus": "197Au"}, "method": {"name": "r²SCAN", "program": "dft", "known_error": "Those of linear gold(I) were 11 to 38% too small, and those of square-planar gold(III) up to 1.9 mm/s off, most of all where the measured one is near zero."}, "notes": ["Spin–orbit coupling is left out, which can move the gradients at and beside Au. In our tests it moved some heavy elements' by next to nothing, and Bi's in Bi₂Se₃ by over half."], "caution": "Some of these results are doubtful; see the notes after them.", "values": {"sites": {"Au1": {"isomer_shift_mm_per_s": null, "quadrupole_splitting_mm_per_s": -0.87, "Vzz_1e21_V_per_m2": -8.2, "asymmetry": 0, "Vzz_axis": "along c"}, "Au2": {"isomer_shift_mm_per_s": null, "quadrupole_splitting_mm_per_s": -0.85, "Vzz_1e21_V_per_m2": -8.01, "asymmetry": 0, "Vzz_axis": "along c"}, "Au3": {"isomer_shift_mm_per_s": null, "quadrupole_splitting_mm_per_s": -0.86, "Vzz_1e21_V_per_m2": -8.11, "asymmetry": 0, "Vzz_axis": "along c"}, "Au4": {"isomer_shift_mm_per_s": null, "quadrupole_splitting_mm_per_s": -1.0, "Vzz_1e21_V_per_m2": -9.45, "asymmetry": 0.05, "Vzz_axis": "at right angles to c"}, "Au5": {"isomer_shift_mm_per_s": null, "quadrupole_splitting_mm_per_s": -0.95, "Vzz_1e21_V_per_m2": -8.95, "asymmetry": 0.01, "Vzz_axis": "at right angles to c"}}}, "structure": {"cell": {"a": 4.08, "c": 16.05}, "sites": [["Au", "1a", 0, 0, 0], ["Au", "1b", 0, 0, 0.5], ["Au", "2g", 0, 0, 0.2497], ["Au", "4i", 0, 0.5, 0.1247], ["Au", "4i", 0, 0.5, 0.3756], ["Zn", "1c", 0.5, 0.5, 0], ["Zn", "2h", 0.5, 0.5, 0.2491], ["Al", "1d", 0.5, 0.5, 0.5]], "relaxed_in": "r²SCAN", "starting_structure": "a calculated one from the Alexandria database"}, "ground_state": {"method": "r²SCAN", "program": "dft", "energy_above_hull_meV_per_atom": 43, "magnetic_order": "none"}, "notes_on_the_results": {"notes": ["The parameters are for atoms at rest. Velocities are for the γ ray of 77.3 keV. The splitting has the sign of eQVzz, for the ground level's tabulated quadrupole moment Q of +547 mb (Stone, IAEA, INDC(NDS)-0833, 2021). A site's number counts its element's sites in the structure's order.", "At Au1 the isomer shift comes out as +0.13 mm/s.", "At Au2 the isomer shift comes out as +0.27 mm/s.", "At Au3 the isomer shift comes out as +0.12 mm/s.", "At Au3, a coarser mesh of k-points changes the quadrupole splitting by 0.05 mm/s.", "At Au4 the isomer shift comes out as +0.18 mm/s.", "At Au4, a coarser mesh of k-points changes the quadrupole splitting by 0.07 mm/s.", "At Au5 the isomer shift comes out as +0.24 mm/s.", "At Au5, a coarser mesh of k-points changes the quadrupole splitting by 0.05 mm/s.", "By Löwdin's projections in the DFT code, Au1's d orbitals hold 9.77 electrons, and dxy + dx²−y² − (dxz + dyz)/2 − dz² is +0.01, with z along the axis of Vzz; Au4's d orbitals hold 9.78 electrons, and dxy + dx²−y² − (dxz + dyz)/2 − dz² is +0.01, with z along the axis of Vzz; Au5's d orbitals hold 9.73 electrons, and dxy + dx²−y² − (dxz + dyz)/2 − dz² is −0.01, with z along the axis of Vzz. These counts move charge from anions to cations, so they compare only between sites with like neighbours, and to about 0.03 electron. A positive imbalance makes Vzz more positive, but uneven p orbitals, which aren't counted, often outweigh it.", "The isomer shift is against a source in Pt, from the density at the nucleus by a straight line that is fitted to the measured shifts of 12 sites. It misses those by nearly a fifth of their range, so the shift isn't given as a value."]}, "run_times": {"this_property": ["r²SCAN single point with electric field gradients (16 atoms, 676 k-points): 2.2 min on 4 vCPUs (Intel Xeon).", "r²SCAN single point with electric field gradients on a coarser k-mesh as a check (16 atoms, 324 k-points): 28 s on 4 vCPUs (Intel Xeon).", "r²SCAN single point (16 atoms, 768 k-points): 54 s on 16 vCPUs (Intel Xeon).", "Together these used 25 vCPU-minutes."]}}